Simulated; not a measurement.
{"material": "amorphous Si₅₀La₄₁Mg₉ oxide", "family": "silicate, aluminate and oxynitride glasses", "design": {"Al": 0, "Mg": 9, "Sr": 0, "La": 41, "Y": 0, "Sc": 0, "Ta": 0, "Ti": 0, "nitrogen": 0}, "nominal_atomic_percent": {"Si": 18.48, "La": 15.16, "Mg": 3.33, "O": 63.03}, "method": "A learned potential (a NEP fitted to r²SCAN) cooled 16 melts of about 400 atoms from 3736 K at 7 K/ps in LAMMPS. Anions were kept from pairing in the melts, and any percentage of N in the name is of the anions. The densities and neighbours are the potential's, at 300 K, over the 16 that stayed amorphous. The mean coordination counts the anions around a cation, which lie within 3.2 Å of La, 2.7 Å of Mg and 2.1 Å of Si. The neighbours are counted in the same way. The rest are means over small cells, which the potential quenched faster. r²SCAN in the DFT code relaxed the atoms without spin, in a cell whose volume the potential had set, and HSE06 was run on the result. A gap lies between a cell's highest filled and lowest empty levels at Γ, so tail and defect states count. The formation energy is from the elements' crystals and O₂ and N₂ molecules, with no correction. The quench is many orders of magnitude faster than any real melt's, and the glass has no hydrogen or pores, so a deposited film may be denser or lighter. This composition may crystallise or unmix when it is really melted.", "check_against_measurements": {"summary": "This method's density was compared with 56 measurements on bulk silicate, aluminate and oxynitride glasses, of which 23 were new after the potential's last refit. It was 4% low on average and 11% low at worst, in the only glass with Ta, and a change between two glasses was off by 3.7% (root mean square). Only one glass had Ti, and every one with nitrogen also had Mg, Sr, Sc, Y or La. The number density is the same quantity over the known mean mass, so it has the same errors. No deposited film was compared, and nor was any gap, formation energy or coordination number.", "properties": {"density": {"bar": "met", "least_change_taken_as_resolved": "8%"}, "number density": {"bar": "met", "least_change_taken_as_resolved": "8%"}}}, "density_g_per_cm3": {"mean": 4.268, "standard_error": 0.013}, "atoms_per_nm3": {"mean": 69.242, "standard_error": 0.187}, "mean_coordination": {"mean": 5.432, "standard_error": 0.014}, "formation_energy_ev_per_atom": {"mean": -3.292, "standard_error": 0.008}, "r2scan_gap_ev": {"mean": 4.582, "standard_error": 0.062}, "hse06_gap_ev": {"mean": 5.823, "standard_error": 0.049}, "each_glass_density_g_per_cm3": [4.256, 4.285, 4.257, 4.285, 4.229, 4.233, 4.325, 4.27, 4.213, 4.316, 4.294, 4.193, 4.291, 4.339, 4.164, 4.345], "neighbours": {"La": {"O": {"number": 7.301, "distance_angstrom": 2.576}}, "Mg": {"O": {"number": 4.873, "distance_angstrom": 2.077}}, "Si": {"O": {"number": 4.003, "distance_angstrom": 1.636}}}, "small_cells": {"asked": 6, "relaxed": 6, "with_hse06": 6, "whose_relaxation_ended_early": 0, "with_crystalline_order": 0}, "run_times": ["a learned potential's quench at 7 K/ps in LAMMPS, 4 melts to a run, 4 runs (397 to 403 atoms): 4,002 to 4,030 s each on 4 vCPUs (AMD EPYC).", "a learned potential's quench of 6 small cells in LAMMPS (81 atoms): 322 s on 4 vCPUs (AMD EPYC).", "r²SCAN relaxation, 6 runs (78 to 81 atoms): 43 to 91 s each on 16 vCPUs (Intel Xeon).", "r²SCAN single point, 6 runs (78 to 81 atoms): 7 to 26 s each on 16 vCPUs (Intel Xeon).", "HSE06 single point, 6 runs (78 to 81 atoms): 20 to 28 s each on 16 vCPUs (Intel Xeon)."]}